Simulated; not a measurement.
{"formula": "Ba8SbP4", "space_group": "F-43m", "property": "orbital make-up of the electronic states", "method": {"name": "r²SCAN+rVV10, with Löwdin's projections of the states", "program": "our DFT code", "known_error": "In our tests on 61 crystals, our DFT code and VASP agreed within 0.05 eV on a centre and 1 point on a share nine times in ten, but another choice of orbitals often changes a share by 10 to 60% of itself, and typically moves a centre by 0.1 eV, or by 0.3 for an early metal's d and 0.7 for a metal's p."}, "notes": ["Our DFT code projects the states on free atoms' orbitals, made orthogonal by Löwdin's method, and our own script averages over energy, so counts and shares are approximate.", "A shell's centre is the mean energy of the middle 80% of its filled states, over all its element's atoms, and its marks are the means around their 10% and 90% points. Its count includes its share of the bonds, so a formally empty shell has one too.", "Energies are from the valence-band top, and states are counted down to −17 eV. A shell may have gaps between its marks, so its centre is a mean and needn't be a level. Weight in a distant band can pull a mark far out, and the centre too.", "The shares of the highest filled and the lowest empty state are means over any states that are degenerate with them. Those within 0.3 eV can differ, since a flatter band nearby can outweigh that state.", "The empty d shell of Ba is projected on for the shares, and not for the counts.", "The d shell of Ba is wide enough to take in part of the neighbours' states, so its weight in the filled states can be too high.", "These states are calculated without spin–orbit coupling, which would split Ba 5p and Sb 5p.", "The remaining notes are on the crystal's structure and ground state.", "r²SCAN+rVV10 can choose the wrong magnetic order, or give one to a crystal that really has none."], "caution": "Some of these results are doubtful; see the notes after them.", "structure": {"cell": {"a": 13.528}, "sites": [["Ba", "16e", 0.1414, 0.1414, 0.1414], ["Ba", "16e", 0.6117, 0.6117, 0.6117], ["Sb", "4a", 0, 0, 0], ["P", "16e", 0.3784, 0.3784, 0.3784]], "relaxed_in": "r²SCAN+rVV10", "starting_structure": "a calculated one from the Alexandria database"}, "values": {"filled_shells": {"Ba 5p": {"electrons_per_atom": 6.0, "centre_eV": -13.53, "lower_mark_eV": -13.9, "upper_mark_eV": -13.2}, "Sb 5s": {"electrons_per_atom": 1.8, "centre_eV": -7.62, "lower_mark_eV": -8.3, "upper_mark_eV": -7.6}, "Sb 5p": {"electrons_per_atom": 4.9, "centre_eV": -0.73, "lower_mark_eV": -1.5, "upper_mark_eV": -0.5}, "P 3p": {"electrons_per_atom": 5.0, "centre_eV": -1.22, "lower_mark_eV": -1.8, "upper_mark_eV": -0.8}}, "shares_within_0.3_eV_of_the_valence_band_top_percent": {"Ba 5d": 36, "P 3p": 14, "Sb 5p": 10, "the rest": 40}, "shares_within_0.3_eV_of_the_conduction_band_bottom_percent": {"Ba 5d": 39, "P 3p": 8, "Sb 5p": 2, "the rest": 51}, "shares_of_the_highest_filled_state_percent": {"Ba 5d": 40, "P 3p": 13, "Sb 5p": 11, "the rest": 35}, "shares_of_the_lowest_empty_state_percent": {"Ba 5d": 23, "P 3p": 8, "Sb 5p": 1, "the rest": 67}}, "ground_state": {"method": "r²SCAN+rVV10", "program": "our DFT code", "energy_above_hull_meV_per_atom": 133, "magnetic_order": "antiferromagnetic"}, "notes_on_the_results": {"notes": ["The highest energy at which Ba 5p holds most of the states is −13.12 eV, and the next band begins 4.40 eV above that.", "The rest of the states lies in shells that aren't named, such as most elements' outer s, or in no orbital, as between the atoms. At the valence-band top and conduction-band bottom it is so large that the named shells are a poor description. Most metals' empty p shells aren't projected on, so their neighbours' counts and shares take in part of that weight.", "The remaining notes are on the crystal's structure and ground state.", "Each spin is spread over several atoms or lies between them. The spin density's absolute value adds up to 0.98 μB per formula unit, and the moments within atomic spheres, without their signs, to 0.13. The state that counts as parallel spins has a net moment of 1.00 μB per formula unit."]}, "run_times": {"this_property": ["Our DFT code, r²SCAN+rVV10 single point with density of states, 2 runs (26 atoms, 4×4×4 k-mesh, 7×7×7 k-mesh for the density of states, spin-polarised): 6.1 to 6.5 min each on 16 vCPUs (Intel Xeon).", "Of these, the runs added for the analysis of the shells (methods run: r²SCAN+rVV10) used 98 vCPU-minutes.", "Of these, the runs added for the analysis of the band edges (methods run: r²SCAN+rVV10) used 1.7 vCPU-hours.", "A calculation may also rest on runs that weren't added for it."]}}